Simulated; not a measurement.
{"subject": "a clean grain boundary", "material": "Ru (hcp)", "boundary": "(43-72) twin boundary", "method": "Plane-wave PAW DFT in our DFT code, at 0 K, without vibrations or spin–orbit coupling. The cell is a periodic bicrystal of 126 atoms, with two equivalent boundaries about 12 Å apart. r²SCAN relaxed its atoms (to 0.01 eV/Å, from a shaken start in place of the program's test for saddles) and its third vector, with the other two held at r²SCAN's bulk lattice. The boundary's energy is the bicrystal's excess over the perfect crystal, on the same k-points in the plane. The work of separation is the energy to part one boundary into two faces in the same repeat, so it has no plastic work and no larger reconstruction. The faces are as the cut leaves them, and may keep part of the boundary. r²SCAN relaxed the faces on a coarser mesh, and their energy is on the bicrystal's. The values in PBEsol and RPBE are single points on r²SCAN's structures, scaled evenly to each method's own bulk volume. The bicrystal's mesh has 44 k-points, a Gaussian smearing of 0.15 eV is extrapolated to none, and the smooth cutoff's middle is 450 eV in r²SCAN, 450 eV in PBEsol and 450 eV in RPBE. The search for lower electronic states was on for these energies.", "search": "Potentials only proposed the structures. 771 trials, many with annealing, varied the grains' slide and the boundary's number of atoms, in one coincidence cell alone. Most ran on the learned potential NEP89, and the learned potential PET-MAD ranked the best. The first two searches, which were independent, ended on the same energy. r²SCAN relaxed 3 candidates, and this is the lowest that ended soundly, or the simplest within 0.003 J/m² plus 0.7% of it. The cut is the weakest that the potential found among 127 flat and wavy ones, with the two weakest compared in r²SCAN.", "lab_check": "This sort missed its lab check, of clean boundaries in metals. The median of three of our higher-energy boundaries stood for a polycrystal. The energies were measured hot, and ours are at 0 K. Works of separation are unchecked.", "our_tests": "These are of samples from all our crystals. Of 62 boundaries searched again, about three times as long and from other seeds, 4 fell by 3 to 5% in energy and no other by over 1%. In 30, grains 1.7 times as thick changed the energy by 1.3% on average (at most 6.5%), and the excess volume by 0.03 Å (10% of its mean). Relaxing 13 again, with no symmetry and the program's own tolerances and test for saddles, left 12 within 0.5%, while one grain of the other transformed. On six, VASP's r²SCAN was within 3% of our DFT code's in the work of separation, and in the energy within 4%, or 0.003 J/m² for a twin of 0.02.", "geometry": {"relation": "The upper grain is the lower one turned by 180° about the boundary's normal.", "disorientation_deg": 23, "lower_grain's_directions": {"x": "[4-513]"}, "r²SCAN_lattice_constants_A": [2.704, 2.704, 4.262], "in_series": ["twins by 180° about the boundary's normal"]}, "boundary_energy_J_m2": {"r²SCAN": 2.112, "PBEsol": 2.24, "RPBE": 1.922}, "work_of_separation_J_m2": {"r²SCAN": 5.02, "PBEsol": 5.47, "RPBE": 4.27}, "agreement": "The methods agree on the sign of the boundary's energy, and span 15% of r²SCAN's value. The methods agree on the sign of the work of separation, and span 24% of r²SCAN's value.", "r²SCAN_plain_faces": {"about": "r²SCAN relaxed the perfect crystal's slab, 14 Å thick or more and in its smallest repeat, at the flat cut on this plane that the potential found weakest. Where the grains' planes differ, it's the mean of their two slabs. The work to those faces is the work of that cleaving less the boundary's energy.", "work_of_cleaving_the_perfect_crystal_J_m2": 7.12, "work_of_separation_to_those_faces_J_m2": 5.01}, "r²SCAN_form": {"about": "A bond joins atoms within 3.24 Å. An atom is disturbed if its nearest shells, of twelve or more atoms, lie, as a root mean square, over a tenth of the shortest bond from their places in either grain. A hole's radius is the distance from its middle to the nearest nucleus. Counts are for one boundary.", "excess_volume_A3_per_A2": 0.31, "repeat_in_coincidence_cells": 1, "repeat's_area_A2": 71.2, "the_boundary's_plane_is": "no mirror or glide plane", "disturbed_atoms_per_nm2": 30.9, "net_bonds_missing_per_nm2": 15.4, "bonds_cut_in_separation_per_nm2": 46.3, "shortest_distances_A": {"bicrystal": {"Ru–Ru": 2.32}, "bulk": {"Ru–Ru": 2.64}}, "roomiest_hole's_radius_A": {"bicrystal": 2.19, "bulk": 1.89}}, "r²SCAN_sites": {"about": "The 12 most disturbed of the boundary's unlike sites, and then the bulk's.", "columns": ["element", "height_over_the_boundary_A", "in_each_repeat", "bonds", "shortest_bond_A", "mean_bond_A", "voronoi_volume_A3", "bader_charge_e"], "rows": [["Ru", 0.57, 1, 10, 2.34, 2.62, 13.6, -0.02], ["Ru", -0.51, 1, 10, 2.32, 2.6, 13.4, -0.03], ["Ru", 0.62, 1, 10, 2.43, 2.61, 13.9, -0.02], ["Ru", 1.8, 1, 10, 2.32, 2.6, 13.5, -0.02], ["Ru", -0.61, 1, 11, 2.51, 2.62, 13.2, -0.01], ["Ru", -0.69, 1, 12, 2.61, 2.8, 15.9, -0.01], ["Ru", -1.1, 1, 10, 2.58, 2.73, 16.0, 0.0], ["Ru", -1.75, 1, 10, 2.34, 2.61, 14.1, 0.01], ["Ru", 0.73, 1, 13, 2.66, 2.85, 16.0, -0.01], ["Ru", 1.4, 1, 10, 2.56, 2.7, 15.9, 0.0], ["Ru", -0.65, 1, 11, 2.58, 2.66, 14.1, 0.02], ["Ru", -1.16, 1, 12, 2.54, 2.8, 15.6, -0.02], ["Ru", "bulk", null, 12, 2.64, 2.67, 13.5, 0.0]]}, "r²SCAN_other_forms": [{"repeat_in_coincidence_cells": 1, "boundary_energy_J_m2": 2.116, "excess_volume_A3_per_A2": 0.31}, {"repeat_in_coincidence_cells": 1, "boundary_energy_J_m2": 2.31, "excess_volume_A3_per_A2": 0.29}], "r²SCAN_structure": {"about": "The relaxed bicrystal, in Cartesian Å. One boundary lies at z = 12.24, and the other at about 0.", "cell": [[8.328, 0.0, 0.0], [-2.607, 8.555, 0.0], [0.0, 0.0, 24.49]], "atoms": ["Ru -0.36 2.35 0.57", "Ru 3.68 7.49 0.62", "Ru 2.04 1.30 0.70", "Ru 3.48 4.85 0.71", "Ru -0.84 7.21 0.73", "Ru 5.95 3.94 1.03", "Ru 5.70 1.32 1.40", "Ru 1.54 6.33 1.80", "Ru 1.34 3.69 1.88", "Ru 8.13 0.25 1.97", "Ru 5.31 6.20 2.15", "Ru 3.75 2.76 2.25", "Ru 3.50 0.16 2.56", "Ru -0.65 5.26 2.66", "Ru 7.42 2.64 2.99", "Ru 3.30 7.73 3.13", "Ru 3.11 5.10 3.39", "Ru 1.54 1.66 3.46", "Ru -1.28 7.61 3.68", "Ru 5.50 4.17 3.79", "Ru 5.27 1.54 4.05", "Ru 1.12 6.64 4.30", "Ru 0.90 4.02 4.50", "Ru 7.68 0.57 4.62", "Ru 4.86 6.51 4.84", "Ru 3.31 3.06 4.95", "Ru 3.08 0.44 5.20", "Ru -1.07 5.54 5.32", "Ru 7.03 2.92 5.62", "Ru 2.88 8.03 5.75", "Ru 2.66 5.40 6.02", "Ru 1.11 1.96 6.11", "Ru -1.72 7.90 6.34", "Ru 5.07 4.44 6.48", "Ru 4.83 1.82 6.72", "Ru 0.69 6.94 6.92", "Ru 0.45 4.31 7.15", "Ru 7.24 0.87 7.27", "Ru 4.41 6.80 7.50", "Ru 2.86 3.35 7.61", "Ru 2.66 0.74 7.85", "Ru -1.51 5.83 7.94", "Ru 6.61 3.20 8.31", "Ru 2.45 8.31 8.42", "Ru 2.22 5.70 8.67", "Ru 0.66 2.26 8.77", "Ru -2.16 8.20 8.98", "Ru 4.65 4.75 9.12", "Ru 4.42 2.11 9.29", "Ru 0.26 7.20 9.56", "Ru 0.03 4.59 9.78", "Ru 6.80 1.15 10.01", "Ru 3.95 7.11 10.15", "Ru 2.41 3.66 10.25", "Ru 2.23 1.06 10.44", "Ru 6.40 6.12 10.49", "Ru 6.27 3.54 11.08", "Ru 2.01 8.51 11.15", "Ru 0.28 2.55 11.54", "Ru 1.62 5.95 11.56", "Ru -2.52 8.48 11.60", "Ru 4.07 5.04 11.64", "Ru 4.09 2.41 11.74", "Ru 6.08 6.20 12.81", "Ru 2.04 1.06 12.86", "Ru 3.69 7.25 12.94", "Ru 2.24 3.71 12.95", "Ru 6.56 1.35 12.97", "Ru -0.23 4.61 13.28", "Ru 0.03 7.23 13.65", "Ru 4.18 2.22 14.05", "Ru 4.38 4.86 14.12", "Ru -2.41 8.31 14.22", "Ru 0.41 2.35 14.40", "Ru 1.97 5.79 14.49", "Ru 2.22 8.40 14.80", "Ru 6.37 3.29 14.91", "Ru -1.70 5.91 15.24", "Ru 2.42 0.83 15.38", "Ru 2.61 3.45 15.63", "Ru 4.18 6.90 15.70", "Ru 7.00 0.94 15.92", "Ru 0.23 4.38 16.04", "Ru 0.45 7.02 16.29", "Ru 4.60 1.91 16.55", "Ru 4.83 4.53 16.74", "Ru -1.96 7.98 16.86", "Ru 0.86 2.05 17.08", "Ru 2.41 5.50 17.19", "Ru 2.64 8.11 17.45", "Ru 6.79 3.01 17.56", "Ru -1.31 5.63 17.87", "Ru 2.84 0.53 18.00", "Ru 3.06 3.15 18.27", "Ru 4.61 6.59 18.35", "Ru 7.44 0.66 18.58", "Ru 0.65 4.11 18.72", "Ru 0.89 6.73 18.96", "Ru 5.03 1.62 19.16", "Ru 5.27 4.25 19.39", "Ru -1.52 7.69 19.51", "Ru 1.31 1.75 19.74", "Ru 2.86 5.21 19.85", "Ru 3.06 7.81 20.10", "Ru 7.23 2.73 20.18", "Ru -0.89 5.35 20.55", "Ru 3.27 0.24 20.66", "Ru 3.50 2.85 20.92", "Ru 5.06 6.30 21.01", "Ru 7.89 0.36 21.22", "Ru 1.07 3.80 21.37", "Ru 1.30 6.45 21.54", "Ru 5.46 1.35 21.80", "Ru 5.69 3.96 22.02", "Ru -1.08 7.40 22.25", "Ru 1.77 1.44 22.39", "Ru 3.31 4.90 22.50", "Ru 3.49 7.50 22.68", "Ru -0.68 2.43 22.74", "Ru -0.55 5.02 23.33", "Ru 3.71 0.05 23.39", "Ru 5.44 6.01 23.78", "Ru 4.10 2.61 23.80", "Ru 8.24 0.08 23.84", "Ru 1.66 3.51 23.88", "Ru 1.63 6.15 23.98"]}, "notes_on_the_results": {"doubts": ["In r²SCAN and RPBE the cleaved cell is spin-polarised."]}, "run_times": ["search for the boundary's low forms, on the learned potential NEP89 (in LAMMPS) and the learned potential PET-MAD, 2 runs: 730 to 870 s each on 16 vCPUs (AMD EPYC).", "r²SCAN relaxation of the bulk, in our DFT code (2 atoms): 21 s on 16 vCPUs (AMD EPYC).", "r²SCAN relaxation of one form of the boundary, with single points of it and of the perfect crystal, in our DFT code, 3 runs (126 to 128 atoms): 899 to 1,710 s each on 16 vCPUs (AMD EPYC).", "r²SCAN single points of the bicrystal and the perfect crystal, in our DFT code, 3 runs (126 to 128 atoms): 1,887 to 3,125 s each on 32 vCPUs (AMD EPYC, AMD EPYC 9755).", "search for the weakest cut, on the learned potential PET-MAD (126 atoms): 208 s on 16 vCPUs (AMD EPYC).", "r²SCAN relaxation and single point of the cleaved cell, in our DFT code, 2 runs (126 atoms): 7,026 to 31,193 s each on 32 vCPUs (AMD EPYC, Intel Xeon).", "PBEsol relaxation of the bulk, in our DFT code (2 atoms): 17 s on 16 vCPUs (AMD EPYC).", "PBEsol single points of the bicrystal and the perfect crystal, in our DFT code, in which at least one calculation stopped for want of memory: 1,138 s on 16 vCPUs (Intel Xeon).", "PBEsol single points of the bicrystal and the perfect crystal, in our DFT code (126 atoms): 1,657 s on 32 vCPUs (Intel Xeon).", "PBEsol single point of the cleaved cell, in our DFT code (126 atoms): 1,917 s on 32 vCPUs (Intel Xeon).", "RPBE relaxation of the bulk, in our DFT code (2 atoms): 17 s on 16 vCPUs (AMD EPYC).", "RPBE single points of the bicrystal and the perfect crystal, in our DFT code, in which at least one calculation stopped for want of memory: 850 s on 16 vCPUs (AMD EPYC).", "RPBE single points of the bicrystal and the perfect crystal, in our DFT code (126 atoms): 1,000 s on 32 vCPUs (AMD EPYC).", "RPBE single point of the cleaved cell, in our DFT code (126 atoms): 2,928 s on 32 vCPUs (AMD EPYC 9755).", "search for the perfect crystal's weakest flat cut, on the learned potential PET-MAD (74 atoms): 36 s on 8 vCPUs (AMD EPYC).", "r²SCAN relaxation and single point of the cleaved cell, in our DFT code (74 atoms): 6,231 s on 16 vCPUs (Intel Xeon)."]}